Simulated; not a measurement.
{"formula": "RbDyO2", "space_group": "R-3m", "property": "point defect", "of": {"defect": "Dy vacancy"}, "method": {"name": "HSE06 supercell at one k-point, with the atoms held where r²SCAN left them after a search in PBEsol, and corrected for its size", "program": "VASP 6.6.1, with our DFT code for the band gap and the permittivities, and pydefect 0.10.1 for the correction", "known_error": "This sort of defect wasn't checked systematically, but donors' levels deeper than 0.1 eV were 0.3 eV from measured ones on average, and anion vacancies' 0.5 eV; it binds localised holes less deeply than our study in r²SCAN, by up to 2 eV in the widest gaps."}, "notes": ["Charges from +3 to −3 were calculated, in a supercell of 48 atoms whose images lie 9.7 Å apart. There, at one mean-value k-point, away from Γ, VASP relaxed 47 defect structures with PBEsol, and then, with r²SCAN, the best at each charge that the defect held. A relaxation stops, often at its first step in the second functional, once it is predicted to gain under 4 meV more in the first or 8 meV in the second, and that gain is counted. One that runs out of steps may have up to 50 meV left. The size correction (after Kumagai and Oba) uses a static permittivity of 10.0 to 17.0 by axis.", "The remaining notes are on the crystal's structure and ground state.", "Dy is calculated as trivalent, with its 4f electrons held in the core, so their moment and levels are left out. Its PAW file is pslibrary's, regenerated with an added f projector that was set by agreement with VASP.", "The gap in r²SCAN is usually too narrow, but the 4f levels that are left out, above all Pr's and Tb's, can really lie inside a wide gap, and make the real one narrower still."], "caution": "Some of these results are doubtful; see the notes after them.", "structure": {"cell": {"a": 3.478, "c": 19.527}, "sites": [["Rb", "3a", 0, 0, 0], ["Dy", "3b", 0, 0, 0.5], ["O", "6c", 0, 0, 0.2253]], "relaxed_in": "r²SCAN", "starting_structure": "a measured one from the Crystallography Open Database"}, "values": {"stable_charges": null, "transition_levels": null}, "ground_state": {"method": "r²SCAN", "program": "our DFT code", "energy_above_hull_meV_per_atom": 0, "magnetic_order_without_4f_moments": "none"}, "notes_on_the_results": {"notes": ["VASP then ran HSE06 on six of the defect's structures and on the perfect cell, with the atoms held. Those are the states that were stable in r²SCAN or might become so, and the hybrid hasn't tested any other charge. The valence-band top is the perfect cell's highest level, moved by r²SCAN's step from its k-point to the true top, and the gap of 5.1 eV is HSE06's by our DFT code. The 4f electrons of Dy are held in the core, so any band edge, level or trapping that they would bring is left out.", "Its levels in HSE06 aren't settled, since not every run finished soundly.", "Counting from the valence-band top, the study from r²SCAN's energies, in the same gap, has (+3/0) unsettled at 0.47 eV; (0/−2) unsettled at 0.96 eV; (−2/−3) at 2.02 eV. That study's energy at a charge of −2 isn't plain r²SCAN's, whose self-interaction tends to spread a carrier. The trapped hole's energy is taken from its orbital, as calculated in the same structure without that carrier. Not all of that study's levels are settled.", "These further numbers aren't settled. By HSE06's own states, at +3, 0, −1, −2 and −3, (+3/0) lies 0.45 eV above the valence-band top, (0/−2) lies 1.23 eV above the valence-band top and (−2/−3) lies 1.59 eV above the valence-band top.", "Another form of this crystal is 2 meV per atom lower, so this one may be unstable to a distortion that this supercell can't hold."]}, "run_times": {"this_property": ["Our DFT code, r²SCAN single point (4 atoms, 196 k-points): 5 s on 4 vCPUs (AMD EPYC).", "Our DFT code, HSE06 single point with band energies (4 atoms, 81 k-points, bands at 2 k-points): 19 s on 16 vCPUs (AMD EPYC).", "Our DFT code, r²SCAN single point with band energies (4 atoms, 432 k-points, bands at 4 k-points): 7 s on 4 vCPUs (AMD EPYC).", "Our DFT code, r²SCAN DFPT Γ-point phonons, permittivity and Born charges with their ground state (4 atoms, 196 k-points, 256-point k-mesh for the field's response in a reduced basis, 672-point k-mesh for the sum of the electric susceptibility): 99 s on 4 vCPUs (Intel Xeon 6975P-C).", "pydefect, finite-size charge corrections, 66 runs: 2 to 5 s each on 4 vCPUs, summing to 3.0 min.", "Its runs, timed or not, include those on the perfect crystal, and the semilocal search for the defect's structures."]}}